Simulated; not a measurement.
{"formula": "Li2B10H10", "space_group": "P6_422", "property": "elastic stiffness", "method": {"name": "r²SCAN, from the stresses under strains of about 1% with the atoms relaxed, at 0 K", "program": "dft", "known_error": "In our tests of r²SCAN on semiconductors and insulators without moments, the bulk modulus was typically 6% from the measured one (167 crystals), and the shear modulus 4%, mostly too high (57)."}, "notes": ["The constants are the independent ones, in Voigt's notation, with x along a and y in the plane of a and b.", "The first three moduli are a polycrystal's, as Hill's means of Reuss's and Voigt's bounds, and they give the sound speeds and the Debye temperature. The hydrostatic bulk modulus is a single crystal's, in the limit of zero pressure. The minimum conductivity is Cahill's estimate of what vibrations alone would carry in the same solid fully disordered, at high temperature, and isn't the crystal's.", "An elastically stable crystal can still have unstable vibrations.", "The remaining notes are on the crystal's structure and ground state.", "The gap in r²SCAN is typically 20 to 30% too narrow, by our tests."], "values": {"bulk_modulus_GPa": 18.2, "shear_modulus_GPa": 8.6, "young_modulus_GPa": 22.3, "poisson_ratio": 0.3, "elastically_stable": true, "elastic_constants_GPa": {"C11": 29.4, "C12": 9.3, "C13": 11.5, "C33": 43.7, "C44": 5.9}, "density_g_per_cm3": 1.05, "hydrostatic_bulk_modulus_GPa": 17.8, "bulk_modulus_bounds_GPa": [17.8, 18.6], "shear_modulus_bounds_GPa": [8.1, 9.0], "universal_anisotropy_index": 0.6, "bulk_over_shear_modulus": 2.12, "young_moduli_along_x_y_z_GPa": [24.9, 24.9, 36.9], "linear_compressibilities_along_x_y_z_per_TPa": [22.6, 22.6, 11.0], "longitudinal_sound_speed_km_per_s": 5.32, "transverse_sound_speed_km_per_s": 2.87, "mean_sound_speed_km_per_s": 3.2, "debye_temperature_K": 449, "minimum_lattice_thermal_conductivity_W_per_m_K": 1.4}, "structure": {"cell": {"a": 7.033, "c": 14.694}, "sites": [["Li", "6f", 0.5, 0, 0.2446], ["B", "6i", 0.3486, 0.6972, 0], ["B", "12k", 0.1215, 0.4902, 0.2517], ["B", "12k", 0.1245, 0.3925, 0.3668], ["H", "6i", 0.2504, 0.5008, 0], ["H", "12k", 0.0886, 0.2711, 0.6033], ["H", "12k", 0.1931, 0.4626, 0.1823]], "relaxed_in": "r²SCAN", "starting_structure": "a measured one, of the deuterated compound, from the Crystallography Open Database"}, "ground_state": {"method": "r²SCAN", "program": "dft", "energy_above_hull_meV_per_atom": 63, "magnetic_order": "none"}, "run_times": {"this_property": ["r²SCAN relaxation in a fixed cell for the elastic constants, 5 runs (66 atoms, 32 k-points): from 11 s (1 step) to 35 s (6 steps) on 16 vCPUs (AMD EPYC), summing to 1.9 min."]}}